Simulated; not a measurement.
{"formula": "LaCoGe3", "space_group": "I4mm", "property": "relaxed structure and ground state", "method": {"name": "LDA", "program": "dft", "in_general": "The crystal is relaxed with density functional theory in a plane-wave PAW code, using LDA, the local density approximation, with spin. DFT starts from a learned potential's guess (PET-MAD or PET-OMat) where that lies near the starting structure, and from the starting structure too where the guess goes far. A few collinear magnetic orders are tried wherever a moment survives, and the relaxation keeps the starting symmetry unless such an order lowers it. All this is at 0 K, for perfectly ordered crystals, without zero-point energy, spin–orbit coupling, a Hubbard U or long-range dispersion forces.", "caveats": ["Its PAW files were made for PBE, and in tests two programs' LDA formation energies typically differed by 0.01 eV per atom, and by 0.02 in oxides."]}, "structure": {"cell": {"a": 4.268, "c": 9.684}, "sites": [["La", "2a", 0, 0, 0], ["Co", "2a", 0, 0, 0.3356], ["Ge", "2a", 0, 0, 0.5685], ["Ge", "4b", 0, 0.5, 0.2429]], "relaxed_in": "LDA", "starting_structure": "a measured one from the Crystallography Open Database", "before_relaxation": {"space_group": "I4mm", "cell": {"a": 4.35, "c": 9.868}, "sites": [["La", "2a", 0, 0, 0], ["Co", "2a", 0, 0, 0.3361], ["Ge", "2a", 0, 0, 0.5659], ["Ge", "4b", 0, 0.5, 0.2353]]}}, "values": {"volume_Å3_per_atom": 17.64, "density_g_per_cm3": 7.83, "formation_energy_eV_per_atom": -0.702, "band_gap_eV": 0.0, "magnetic_order": "none"}, "measured": ["Measured at an unlisted temperature: a = 4.350 Å and c = 9.868 Å (Pecharsky et al., Physical Review B 47, 11839, 1993; COD 1527923). The relaxed volume is 5.5% smaller. In the measured cell, the relaxed fractional coordinates put every atom within 0.05 Å of its measured place."], "notes_on_the_results": {"notes": ["Relaxed LaCoGe₃: space group I4mm, 5 atoms in the primitive cell, 17.64 Å³ per atom, 7.83 g/cm³", "Neighbours: La has 12 Ge (4 at 3.09, 4 at 3.18 and 4 at 3.28 Å) and 5 Co (1 at 3.25 and 4 at 3.41 Å). Co has 5 Ge (1 at 2.26 and 4 at 2.32 Å) and 5 La (1 at 3.25 and 4 at 3.41 Å). Ge1 has 1 Co at 2.26 Å, 4 Ge at 2.72 Å and 4 La at 3.09 Å. Ge2 has 2 Co at 2.32 Å (134° apart), 6 Ge (2 at 2.72 and 4 at 3.02 Å) and 4 La (2 at 3.18 and 2 at 3.28 Å).", "Formation energy: −0.702 eV per atom, from double hcp La (space group P6_3/mmc), ferromagnetic hcp Co (space group P6_3/mmc) and Ge (space group Fd-3m).", "Magnetism: no moments. No lower state came from starting with parallel or opposed spins.", "Band gap (LDA): none, so it is a metal. The density of states at the Fermi level, averaged over about 0.1 eV, is 0.37 per eV per atom."]}, "run_times": {"this_calculation": ["LDA single point, 12 runs: from 10 s (5 atoms, 400 k-points, light settings) to 73 s (10 atoms, 256 k-points, spin-polarised, light settings) on 4 vCPUs, summing to 4.5 min.", "LDA relaxation (5 atoms, 432 k-points, 6 steps): 16 s on 4 vCPUs (AMD EPYC).", "LDA single point with band energies (5 atoms, 512 k-points, bands at 210 k-points): 39 s on 4 vCPUs (Intel Xeon).", "Together these used 21 vCPU-minutes."]}}